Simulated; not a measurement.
{"material": "amorphous Hf₀.₉Be₀.₁O₁.₉ on 4H-SiC", "family": "amorphous insulators on GaN and silicon carbide", "design": {"channel": "4H-SiC", "host": "Hf", "guest": "Be", "share": 0.1, "nitrogen": 0}, "what": "one periodic stack of amorphous Hf₀.₉Be₀.₁O₁.₉ and 4H-SiC(0001), with two interfaces", "formula": "Be3Hf29C120H24O73Si120", "method": "Quenched from the melt with the learned potential PET-MAD, and partly relaxed in r²SCAN with the channel's inner planes held. The barriers use this stack's line-up, HSE06 edges for the channel, and dielectric-dependent PBE0 edges for the vibrating glass. The channel is two mirrored halves, whose backs are capped with hydrogen and face each other across a gap.", "check_against_measurements": {"summary": "Barriers for holes were compared with 18 photoemission values from three groups, mostly of simple oxides on GaN. A change of insulator within one group's values was 0.63 eV off, against 1.03 eV for predicting no change, but among the metal oxides alone it was hardly better than predicting no change. Barriers for electrons failed the same check (1.6 eV off, no better than no change), and oxynitrides, the interface's own dipole and the other properties are unchecked.", "properties": {"barrier for holes": {"bar": "missed, with an error in a change of 0.63 eV, where 0.5 was allowed and predicting no change gives 1.03", "least_change_taken_as_resolved": "0.65 eV"}}, "failed": {"barrier for electrons": "an error in a change of 1.63 eV, against a bar of 0.50 and 1.60 for predicting no change"}}, "known_limit": "Against 12 measured cases on GaN and SiC, ten of this method's conduction edges were within about 0.8 eV, as often high as low. MgO's was about 3 eV too low, and that of an oxide of Al and Ti 1.5 eV too high. So a change in the barrier for electrons between insulators was no better than predicting none.", "caveats": ["By our own rule, a cell is partly crystallised if its cations' strongest Bragg peak is over half a perfect crystal's. Glassy ones have 0.15 to 0.4 of it, and some lie between.", "The hybrid's gaps of these glasses can miss those of real films by about 2 eV either way. Silica's is 9.9 eV against a measured 8.9 (Afanas'ev and Stesmans, 2000), and MgO's barriers on GaN are 2.3 eV for holes and 0.1 for electrons, against a measured 1.2 and 2.8 (Supardan and colleagues, 2019)."], "against_photoemission": "This very pair wasn't compared. In the check's HfO₂ on 4H-SiC, the insulator's conduction edge over the channel's valence edge is 0.23 eV above one group's measured value, and the barrier for holes is 0.57 eV above one group's measured value. This design may miss by another amount.", "quench_ps": 13.8, "partly_crystallised": false, "strongest_bragg_peak_of_the_cations": 0.244, "barriers_ev": {"electrons": 0.855, "holes": 2.096}, "r2scan_gap_at_one_k_point_ev": 2.973, "largest_force_left_ev_angstrom": 0.048, "structure_from_learned_potential": {"lattice_angstrom": [[9.228, 5.328, 0.0], [-9.228, 5.328, 0.0], [0.0, 0.0, 43.297]], "sites_fractional": [["Si", 0.002, 0.5102, 0.6347], ["Si", 0.1704, 0.8388, 0.6326], ["Si", 0.0014, 0.0079, 0.6329], ["Si", 0.1657, 0.3379, 0.6334], ["Si", 0.3376, 0.6688, 0.6336], ["Si", 0.3303, 0.1731, 0.6317], ["Si", 0.5011, 0.5055, 0.6329], ["Si", 0.6688, 0.8412, 0.6316], ["Si", 0.5009, 0.0109, 0.6332], ["Si", 0.6709, 0.3426, 0.634], ["Si", 0.8332, 0.673, 0.6324], ["Si", 0.8327, 0.1721, 0.6336], ["C", 0.1705, 0.6715, 0.6192], ["C", 0.3334, 0.0058, 0.6181], ["C", 0.1651, 0.1724, 0.6177], ["C", 0.3335, 0.5028, 0.6184], ["C", 0.4996, 0.8402, 0.6195], ["C", 0.5021, 0.3382, 0.6192], ["C", 0.6673, 0.6719, 0.6179], ["C", 0.8359, 0.0076, 0.6179], ["C", 0.6678, 0.174, 0.6187], ["C", 0.8355, 0.5071, 0.6188], ["C", 0.0025, 0.8393, 0.6193], ["C", 0.9996, 0.3408, 0.6199], ["Si", 0.1673, 0.6671, 0.5752], ["Si", 0.3334, 0.0008, 0.5746], ["Si", 0.166, 0.1676, 0.5745], ["Si", 0.3331, 0.5003, 0.5749], ["Si", 0.4995, 0.8345, 0.5752], ["Si", 0.5007, 0.3341, 0.5751], ["Si", 0.6666, 0.6672, 0.5746], ["Si", 0.8341, 0.0016, 0.5747], ["Si", 0.6668, 0.1679, 0.575], ["Si", 0.8337, 0.5008, 0.575], ["Si", 0.0005, 0.8345, 0.575], ["Si", 0.9998, 0.3347, 0.5755], ["C", 0.1667, 0.5, 0.5604], ["C", 0.3333, 0.8333, 0.5604], ["C", 0.1667, 1.0, 0.5604], ["C", 0.3333, 0.3333, 0.5604], ["C", 0.5, 0.6667, 0.5604], ["C", 0.5, 0.1667, 0.5604], ["C", 0.6667, 0.5, 0.5604], ["C", 0.8333, 0.8333, 0.5604], ["C", 0.6667, 1.0, 0.5604], ["C", 0.8333, 0.3333, 0.5604], ["C", 0.0, 0.6667, 0.5604], ["C", 0.0, 0.1667, 0.5604], ["Si", 0.1667, 0.5, 0.5166], ["Si", 0.3333, 0.8333, 0.5166], ["Si", 0.1667, 1.0, 0.5166], ["Si", 0.3333, 0.3333, 0.5166], ["Si", 0.5, 0.6667, 0.5166], ["Si", 0.5, 0.1667, 0.5166], ["Si", 0.6667, 0.5, 0.5166], ["Si", 0.8333, 0.8333, 0.5166], ["Si", 0.6667, 1.0, 0.5166], ["Si", 0.8333, 0.3333, 0.5166], ["Si", 0.0, 0.6667, 0.5166], ["Si", 0.0, 0.1667, 0.5166], ["C", 0.1667, 0.6667, 0.5021], ["C", 0.3333, 0.0, 0.5021], ["C", 0.1667, 0.1667, 0.5021], ["C", 0.3333, 0.5, 0.5021], ["C", 0.5, 0.8333, 0.5021], ["C", 0.5, 0.3333, 0.5021], ["C", 0.6667, 0.6667, 0.5021], ["C", 0.8333, 0.0, 0.5021], ["C", 0.6667, 0.1667, 0.5021], ["C", 0.8333, 0.5, 0.5021], ["C", 0.0, 0.8333, 0.5021], ["C", 0.0, 0.3333, 0.5021], ["Si", 0.1667, 0.6667, 0.4585], ["Si", 0.3333, 0.0, 0.4585], ["Si", 0.1667, 0.1667, 0.4585], ["Si", 0.3333, 0.5, 0.4585], ["Si", 0.5, 0.8333, 0.4585], ["Si", 0.5, 0.3333, 0.4585], ["Si", 0.6667, 0.6667, 0.4585], ["Si", 0.8333, 0.0, 0.4585], ["Si", 0.6667, 0.1667, 0.4585], ["Si", 0.8333, 0.5, 0.4585], ["Si", 0.0, 0.8333, 0.4585], ["Si", 0.0, 0.3333, 0.4585], ["C", 1.0, 0.5, 0.4441], ["C", 0.1667, 0.8333, 0.4441], ["C", 0.0, 0.0, 0.4441], ["C", 0.1667, 0.3333, 0.4441], ["C", 0.3333, 0.6667, 0.4441], ["C", 0.3333, 0.1667, 0.4441], ["C", 0.5, 0.5, 0.4441], ["C", 0.6667, 0.8333, 0.4441], ["C", 0.5, 1.0, 0.4441], ["C", 0.6667, 0.3333, 0.4441], ["C", 0.8333, 0.6667, 0.4441], ["C", 0.8333, 0.1667, 0.4441], ["Si", 1.0, 0.5, 0.4003], ["Si", 0.1667, 0.8333, 0.4003], ["Si", 0.0, 0.0, 0.4003], ["Si", 0.1667, 0.3333, 0.4003], ["Si", 0.3333, 0.6667, 0.4003], ["Si", 0.3333, 0.1667, 0.4003], ["Si", 0.5, 0.5, 0.4003], ["Si", 0.6667, 0.8333, 0.4003], ["Si", 0.5, 1.0, 0.4003], ["Si", 0.6667, 0.3333, 0.4003], ["Si", 0.8333, 0.6667, 0.4003], ["Si", 0.8333, 0.1667, 0.4003], ["C", 0.1667, 0.6667, 0.3858], ["C", 0.3333, 0.0, 0.3858], ["C", 0.1667, 0.1667, 0.3858], ["C", 0.3333, 0.5, 0.3858], ["C", 0.5, 0.8333, 0.3858], ["C", 0.5, 0.3333, 0.3858], ["C", 0.6667, 0.6667, 0.3858], ["C", 0.8333, 0.0, 0.3858], ["C", 0.6667, 0.1667, 0.3858], ["C", 0.8333, 0.5, 0.3858], ["C", 0.0, 0.8333, 0.3858], ["C", 0.0, 0.3333, 0.3858], ["H", 0.1667, 0.6667, 0.361], ["H", 0.3333, 0.0, 0.361], ["H", 0.1667, 0.1667, 0.361], ["H", 0.3333, 0.5, 0.361], ["H", 0.5, 0.8333, 0.361], ["H", 0.5, 0.3333, 0.361], ["H", 0.6667, 0.6667, 0.361], ["H", 0.8333, 0.0, 0.361], ["H", 0.6667, 0.1667, 0.361], ["H", 0.8333, 0.5, 0.361], ["H", 0.0, 0.8333, 0.361], ["H", 0.0, 0.3333, 0.361], ["Si", 0.9973, 0.5001, 0.9994], ["Si", 0.1627, 0.8296, 0.999], ["Si", 0.9953, 0.9955, 0.9995], ["Si", 0.1629, 0.328, 0.9987], ["Si", 0.331, 0.663, 0.9995], ["Si", 0.3316, 0.1635, 0.0003], ["Si", 0.4957, 0.4977, 0.9993], ["Si", 0.6636, 0.8314, 0.9995], ["Si", 0.498, 0.9945, 0.0011], ["Si", 0.6639, 0.328, 0.9992], ["Si", 0.8281, 0.6643, 0.0003], ["Si", 0.8325, 0.1655, 0.9992], ["C", 0.1645, 0.6646, 0.0138], ["C", 0.3303, 0.9968, 0.0141], ["C", 0.1642, 0.1631, 0.0138], ["C", 0.3287, 0.4946, 0.014], ["C", 0.4973, 0.8293, 0.015], ["C", 0.4989, 0.3317, 0.0136], ["C", 0.6621, 0.6637, 0.0142], ["C", 0.8306, 0.9987, 0.014], ["C", 0.6659, 0.1641, 0.0143], ["C", 0.8291, 0.4966, 0.014], ["C", 0.9968, 0.8307, 0.0143], ["C", 0.999, 0.3327, 0.0134], ["Si", 0.1662, 0.6663, 0.0577], ["Si", 0.3323, 0.9992, 0.058], ["Si", 0.1663, 0.1662, 0.0579], ["Si", 0.3323, 0.4989, 0.0578], ["Si", 0.4996, 0.8326, 0.0582], ["Si", 0.5001, 0.3334, 0.0578], ["Si", 0.6656, 0.6661, 0.0579], ["Si", 0.8326, 0.9998, 0.0578], ["Si", 0.667, 0.1664, 0.0581], ["Si", 0.8324, 0.4992, 0.0579], ["Si", 0.9996, 0.833, 0.0579], ["Si", 0.0002, 0.3335, 0.0577], ["C", 0.1667, 0.5, 0.0726], ["C", 0.3333, 0.8333, 0.0726], ["C", 0.1667, 1.0, 0.0726], ["C", 0.3333, 0.3333, 0.0726], ["C", 0.5, 0.6667, 0.0726], ["C", 0.5, 0.1667, 0.0726], ["C", 0.6667, 0.5, 0.0726], ["C", 0.8333, 0.8333, 0.0726], ["C", 0.6667, 1.0, 0.0726], ["C", 0.8333, 0.3333, 0.0726], ["C", 0.0, 0.6667, 0.0726], ["C", 0.0, 0.1667, 0.0726], ["Si", 0.1667, 0.5, 0.1163], ["Si", 0.3333, 0.8333, 0.1163], ["Si", 0.1667, 1.0, 0.1163], ["Si", 0.3333, 0.3333, 0.1163], ["Si", 0.5, 0.6667, 0.1163], ["Si", 0.5, 0.1667, 0.1163], ["Si", 0.6667, 0.5, 0.1163], ["Si", 0.8333, 0.8333, 0.1163], ["Si", 0.6667, 1.0, 0.1163], ["Si", 0.8333, 0.3333, 0.1163], ["Si", 0.0, 0.6667, 0.1163], ["Si", 0.0, 0.1667, 0.1163], ["C", 0.1667, 0.6667, 0.1309], ["C", 0.3333, 0.0, 0.1309], ["C", 0.1667, 0.1667, 0.1309], ["C", 0.3333, 0.5, 0.1309], ["C", 0.5, 0.8333, 0.1309], ["C", 0.5, 0.3333, 0.1309], ["C", 0.6667, 0.6667, 0.1309], ["C", 0.8333, 0.0, 0.1309], ["C", 0.6667, 0.1667, 0.1309], ["C", 0.8333, 0.5, 0.1309], ["C", 0.0, 0.8333, 0.1309], ["C", 0.0, 0.3333, 0.1309], ["Si", 0.1667, 0.6667, 0.1745], ["Si", 0.3333, 0.0, 0.1745], ["Si", 0.1667, 0.1667, 0.1745], ["Si", 0.3333, 0.5, 0.1745], ["Si", 0.5, 0.8333, 0.1745], ["Si", 0.5, 0.3333, 0.1745], ["Si", 0.6667, 0.6667, 0.1745], ["Si", 0.8333, 0.0, 0.1745], ["Si", 0.6667, 0.1667, 0.1745], ["Si", 0.8333, 0.5, 0.1745], ["Si", 0.0, 0.8333, 0.1745], ["Si", 0.0, 0.3333, 0.1745], ["C", 1.0, 0.5, 0.1889], ["C", 0.1667, 0.8333, 0.1889], ["C", 0.0, 0.0, 0.1889], ["C", 0.1667, 0.3333, 0.1889], ["C", 0.3333, 0.6667, 0.1889], ["C", 0.3333, 0.1667, 0.1889], ["C", 0.5, 0.5, 0.1889], ["C", 0.6667, 0.8333, 0.1889], ["C", 0.5, 1.0, 0.1889], ["C", 0.6667, 0.3333, 0.1889], ["C", 0.8333, 0.6667, 0.1889], ["C", 0.8333, 0.1667, 0.1889], ["Si", 1.0, 0.5, 0.2326], ["Si", 0.1667, 0.8333, 0.2326], ["Si", 0.0, 0.0, 0.2326], ["Si", 0.1667, 0.3333, 0.2326], ["Si", 0.3333, 0.6667, 0.2326], ["Si", 0.3333, 0.1667, 0.2326], ["Si", 0.5, 0.5, 0.2326], ["Si", 0.6667, 0.8333, 0.2326], ["Si", 0.5, 1.0, 0.2326], ["Si", 0.6667, 0.3333, 0.2326], ["Si", 0.8333, 0.6667, 0.2326], ["Si", 0.8333, 0.1667, 0.2326], ["C", 0.1667, 0.6667, 0.2472], ["C", 0.3333, 0.0, 0.2472], ["C", 0.1667, 0.1667, 0.2472], ["C", 0.3333, 0.5, 0.2472], ["C", 0.5, 0.8333, 0.2472], ["C", 0.5, 0.3333, 0.2472], ["C", 0.6667, 0.6667, 0.2472], ["C", 0.8333, 0.0, 0.2472], ["C", 0.6667, 0.1667, 0.2472], ["C", 0.8333, 0.5, 0.2472], ["C", 0.0, 0.8333, 0.2472], ["C", 0.0, 0.3333, 0.2472], ["H", 0.1667, 0.6667, 0.2719], ["H", 0.3333, 0.0, 0.2719], ["H", 0.1667, 0.1667, 0.2719], ["H", 0.3333, 0.5, 0.2719], ["H", 0.5, 0.8333, 0.2719], ["H", 0.5, 0.3333, 0.2719], ["H", 0.6667, 0.6667, 0.2719], ["H", 0.8333, 0.0, 0.2719], ["H", 0.6667, 0.1667, 0.2719], ["H", 0.8333, 0.5, 0.2719], ["H", 0.0, 0.8333, 0.2719], ["H", 0.0, 0.3333, 0.2719], ["O", 0.93, 0.2696, 0.903], ["Hf", 0.0165, 0.7196, 0.8198], ["O", 0.6508, 0.1949, 0.9023], ["O", 0.3409, 0.6591, 0.9624], ["Hf", 0.4678, 0.9903, 0.764], ["O", 0.8438, 0.669, 0.8443], ["Hf", 0.4312, 0.5501, 0.7092], ["Hf", 0.836, 0.3507, 0.9307], ["O", 0.7334, 0.2893, 0.8433], ["O", 0.778, 0.9545, 0.8405], ["O", 0.1792, 0.8212, 0.852], ["Hf", 0.6833, 0.186, 0.7007], ["O", 0.291, 0.3889, 0.8424], ["O", 0.2822, 0.9641, 0.7826], ["O", 0.8472, 0.1793, 0.9606], ["O", 0.8333, 0.6794, 0.6707], ["Hf", 0.5471, 0.2633, 0.867], ["Hf", 0.456, 0.5573, 0.8616], ["Hf", 0.8206, 0.0698, 0.7633], ["Hf", 0.7945, 0.1376, 0.867], ["O", 0.6564, 0.0442, 0.7338], ["O", 0.1582, 0.1599, 0.9066], ["O", 0.3296, 0.9834, 0.9031], ["O", 0.6428, 0.0388, 0.7929], ["Hf", 0.5003, 0.6928, 0.9332], ["O", 0.2727, 0.2339, 0.7834], ["Hf", 0.5792, 0.8446, 0.8151], ["Hf", 0.979, 0.7037, 0.9336], ["O", 0.9857, 0.8413, 0.9002], ["O", 0.9096, 0.0114, 0.7274], ["Be", 0.9428, 0.0495, 0.8284], ["O", 0.5541, 0.2254, 0.781], ["O", 0.6229, 0.7225, 0.7215], ["Hf", 0.7042, 0.6699, 0.7617], ["Be", 0.3513, 0.6097, 0.7681], ["O", 0.8827, 0.2764, 0.7814], ["O", 0.1596, 0.3291, 0.6711], ["O", 0.158, 0.3077, 0.9599], ["O", 0.9633, 0.5368, 0.7962], ["O", 0.8265, 0.6655, 0.9624], ["O", 0.0361, 0.2787, 0.7355], ["O", 0.3453, 0.1727, 0.9615], ["O", 0.9971, 0.0899, 0.7924], ["O", 0.4854, 0.1653, 0.7264], ["Hf", 0.7516, 0.3455, 0.7994], ["O", 0.4817, 0.4953, 0.9608], ["O", 0.3282, 0.3333, 0.7215], ["O", 0.6335, 0.6942, 0.893], ["O", 0.8628, 0.723, 0.729], ["O", 0.3096, 0.1647, 0.6691], ["Hf", 0.4655, 0.3319, 0.7565], ["O", 0.7233, 0.8557, 0.7785], ["O", 0.6924, 0.5112, 0.7935], ["O", 0.9865, 0.9981, 0.9619], ["O", 0.3657, 0.5, 0.9055], ["Hf", 0.8186, 0.8222, 0.8716], ["O", 0.0091, 0.5398, 0.6725], ["O", 0.8203, 0.3571, 0.727], ["Hf", 0.1561, 0.3077, 0.8095], ["O", 0.9976, 0.0104, 0.6713], ["Hf", 0.3228, 0.0309, 0.699], ["O", 0.6785, 0.8492, 0.6686], ["O", 0.6397, 0.4755, 0.731], ["O", 0.8328, 0.9996, 0.8972], ["O", 0.3389, 0.6557, 0.6723], ["O", 0.1495, 0.8195, 0.9613], ["Hf", 0.1797, 0.0154, 0.8766], ["O", 0.3557, 0.1323, 0.8509], ["O", 0.1725, 0.0425, 0.7269], ["O", 0.0249, 0.9784, 0.8459], ["O", 0.1995, 0.4842, 0.7856], ["O", 0.6914, 0.3578, 0.6724], ["Hf", 0.1328, 0.0122, 0.7728], ["O", 0.6598, 0.3076, 0.9606], ["O", 0.1889, 0.8428, 0.6713], ["O", 0.9746, 0.8167, 0.7867], ["O", 0.2701, 0.5806, 0.7311], ["O", 0.6147, 0.6758, 0.8276], ["O", 0.8189, 0.1703, 0.6714], ["O", 0.4662, 0.2877, 0.9078], ["Hf", 0.8322, 0.5365, 0.7064], ["O", 0.6566, 0.8246, 0.9619], ["O", 0.426, 0.7803, 0.7794], ["O", 0.5001, 0.5113, 0.6702], ["Hf", 0.9715, 0.1249, 0.9304], ["O", 0.5004, 0.0391, 0.6713], ["Hf", 0.1132, 0.1905, 0.7061], ["Hf", 0.329, 0.3321, 0.9315], ["Hf", 0.0343, 0.4479, 0.7553], ["O", 0.5673, 0.9998, 0.8531], ["O", 0.976, 0.2127, 0.84], ["Hf", 0.379, 0.86, 0.8711], ["O", 0.5756, 0.4484, 0.852], ["O", 0.404, 0.7104, 0.8454], ["O", 0.3322, 0.871, 0.7243], ["O", 0.033, 0.6104, 0.7299], ["O", 0.4974, 0.9962, 0.9636], ["O", 0.9829, 0.503, 0.9613], ["O", 0.8835, 0.5258, 0.9078], ["Be", 0.6831, 0.5711, 0.8279], ["Hf", 0.4768, 0.1215, 0.9341], ["O", 0.442, 0.8019, 0.9068], ["Hf", 0.8167, 0.8433, 0.698], ["Hf", 0.2027, 0.6872, 0.701], ["O", 0.4691, 0.542, 0.7624]]}, "structure_after_r2scan": {"lattice_angstrom": [[9.228, 5.328, 0.0], [-9.228, 5.328, 0.0], [0.0, 0.0, 43.297]], "sites_fractional": [["Si", 0.002, 0.5074, 0.6347], ["Si", 0.1707, 0.8358, 0.6326], ["Si", 0.0008, 0.0043, 0.6329], ["Si", 0.1664, 0.3353, 0.6336], ["Si", 0.3375, 0.6658, 0.6335], ["Si", 0.3298, 0.1697, 0.632], ["Si", 0.5012, 0.5028, 0.6329], ["Si", 0.6689, 0.8384, 0.632], ["Si", 0.5016, 0.0085, 0.6332], ["Si", 0.6711, 0.3399, 0.6341], ["Si", 0.8332, 0.6701, 0.6326], ["Si", 0.8335, 0.1694, 0.6337], ["C", 0.1706, 0.669, 0.6192], ["C", 0.3338, 0.0035, 0.6182], ["C", 0.165, 0.1697, 0.6178], ["C", 0.3338, 0.5003, 0.6184], ["C", 0.5001, 0.8379, 0.6196], ["C", 0.5018, 0.3353, 0.6195], ["C", 0.6674, 0.6696, 0.6181], ["C", 0.8356, 0.0048, 0.618], ["C", 0.6686, 0.1719, 0.6188], ["C", 0.8354, 0.5047, 0.619], ["C", 0.0025, 0.8364, 0.6194], ["C", 0.0003, 0.3384, 0.62], ["Si", 0.1673, 0.6666, 0.5751], ["Si", 0.3334, 0.0003, 0.5747], ["Si", 0.1659, 0.1671, 0.5746], ["Si", 0.3331, 0.4998, 0.5749], ["Si", 0.4996, 0.8341, 0.5752], ["Si", 0.5006, 0.3335, 0.5752], ["Si", 0.6667, 0.6669, 0.5747], ["Si", 0.834, 0.0012, 0.5748], ["Si", 0.667, 0.1677, 0.5751], ["Si", 0.8335, 0.5004, 0.5751], ["Si", 0.0005, 0.8339, 0.5751], ["Si", 0.9999, 0.3343, 0.5756], ["C", 0.1667, 0.5, 0.5604], ["C", 0.3333, 0.8333, 0.5604], ["C", 0.1667, 1.0, 0.5604], ["C", 0.3333, 0.3333, 0.5604], ["C", 0.5, 0.6667, 0.5604], ["C", 0.5, 0.1667, 0.5604], ["C", 0.6667, 0.5, 0.5604], ["C", 0.8333, 0.8333, 0.5604], ["C", 0.6667, 1.0, 0.5604], ["C", 0.8333, 0.3333, 0.5604], ["C", 0.0, 0.6667, 0.5604], ["C", 0.0, 0.1667, 0.5604], ["Si", 0.1667, 0.5, 0.5166], ["Si", 0.3333, 0.8333, 0.5166], ["Si", 0.1667, 1.0, 0.5166], ["Si", 0.3333, 0.3333, 0.5166], ["Si", 0.5, 0.6667, 0.5166], ["Si", 0.5, 0.1667, 0.5166], ["Si", 0.6667, 0.5, 0.5166], ["Si", 0.8333, 0.8333, 0.5166], ["Si", 0.6667, 1.0, 0.5166], ["Si", 0.8333, 0.3333, 0.5166], ["Si", 0.0, 0.6667, 0.5166], ["Si", 0.0, 0.1667, 0.5166], ["C", 0.1667, 0.6667, 0.5021], ["C", 0.3333, 0.0, 0.5021], ["C", 0.1667, 0.1667, 0.5021], ["C", 0.3333, 0.5, 0.5021], ["C", 0.5, 0.8333, 0.5021], ["C", 0.5, 0.3333, 0.5021], ["C", 0.6667, 0.6667, 0.5021], ["C", 0.8333, 0.0, 0.5021], ["C", 0.6667, 0.1667, 0.5021], ["C", 0.8333, 0.5, 0.5021], ["C", 0.0, 0.8333, 0.5021], ["C", 0.0, 0.3333, 0.5021], ["Si", 0.1667, 0.6667, 0.4585], ["Si", 0.3333, 0.0, 0.4585], ["Si", 0.1667, 0.1667, 0.4585], ["Si", 0.3333, 0.5, 0.4585], ["Si", 0.5, 0.8333, 0.4585], ["Si", 0.5, 0.3333, 0.4585], ["Si", 0.6667, 0.6667, 0.4585], ["Si", 0.8333, 0.0, 0.4585], ["Si", 0.6667, 0.1667, 0.4585], ["Si", 0.8333, 0.5, 0.4585], ["Si", 0.0, 0.8333, 0.4585], ["Si", 0.0, 0.3333, 0.4585], ["C", 1.0, 0.5, 0.4441], ["C", 0.1667, 0.8333, 0.4441], ["C", 0.0, 0.0, 0.4441], ["C", 0.1667, 0.3333, 0.4441], ["C", 0.3333, 0.6667, 0.4441], ["C", 0.3333, 0.1667, 0.4441], ["C", 0.5, 0.5, 0.4441], ["C", 0.6667, 0.8333, 0.4441], ["C", 0.5, 1.0, 0.4441], ["C", 0.6667, 0.3333, 0.4441], ["C", 0.8333, 0.6667, 0.4441], ["C", 0.8333, 0.1667, 0.4441], ["Si", 1.0, 0.5, 0.4003], ["Si", 0.1667, 0.8333, 0.4003], ["Si", 0.0, 0.0, 0.4003], ["Si", 0.1667, 0.3333, 0.4003], ["Si", 0.3333, 0.6667, 0.4003], ["Si", 0.3333, 0.1667, 0.4003], ["Si", 0.5, 0.5, 0.4003], ["Si", 0.6667, 0.8333, 0.4003], ["Si", 0.5, 1.0, 0.4003], ["Si", 0.6667, 0.3333, 0.4003], ["Si", 0.8333, 0.6667, 0.4003], ["Si", 0.8333, 0.1667, 0.4003], ["C", 0.1667, 0.6667, 0.3858], ["C", 0.3333, 0.0, 0.3858], ["C", 0.1667, 0.1667, 0.3858], ["C", 0.3333, 0.5, 0.3858], ["C", 0.5, 0.8333, 0.3858], ["C", 0.5, 0.3333, 0.3858], ["C", 0.6667, 0.6667, 0.3858], ["C", 0.8333, 0.0, 0.3858], ["C", 0.6667, 0.1667, 0.3858], ["C", 0.8333, 0.5, 0.3858], ["C", 0.0, 0.8333, 0.3858], ["C", 0.0, 0.3333, 0.3858], ["H", 0.1667, 0.6667, 0.361], ["H", 0.3333, 0.0, 0.361], ["H", 0.1667, 0.1667, 0.361], ["H", 0.3333, 0.5, 0.361], ["H", 0.5, 0.8333, 0.361], ["H", 0.5, 0.3333, 0.361], ["H", 0.6667, 0.6667, 0.361], ["H", 0.8333, 0.0, 0.361], ["H", 0.6667, 0.1667, 0.361], ["H", 0.8333, 0.5, 0.361], ["H", 0.0, 0.8333, 0.361], ["H", 0.0, 0.3333, 0.361], ["Si", 0.9984, 0.4989, 0.9996], ["Si", 0.1641, 0.8284, 0.9994], ["Si", 0.9962, 0.9944, 0.9999], ["Si", 0.1644, 0.3271, 0.9988], ["Si", 0.3323, 0.6618, 0.9996], ["Si", 0.3328, 0.1622, 0.0005], ["Si", 0.4969, 0.4965, 0.9995], ["Si", 0.6641, 0.8297, 0.9994], ["Si", 0.4991, 0.9933, 0.0014], ["Si", 0.6649, 0.3266, 0.9994], ["Si", 0.8295, 0.6634, 0.0004], ["Si", 0.8337, 0.1643, 0.9995], ["C", 0.1657, 0.6633, 0.014], ["C", 0.3314, 0.9958, 0.0143], ["C", 0.1653, 0.1621, 0.0139], ["C", 0.3298, 0.4937, 0.0141], ["C", 0.4982, 0.8281, 0.015], ["C", 0.4999, 0.3307, 0.0137], ["C", 0.6634, 0.6628, 0.0141], ["C", 0.831, 0.9972, 0.014], ["C", 0.6669, 0.1629, 0.0145], ["C", 0.8301, 0.4957, 0.014], ["C", 0.9979, 0.8297, 0.0144], ["C", 0.0003, 0.3319, 0.0134], ["Si", 0.1665, 0.666, 0.0578], ["Si", 0.3324, 0.9989, 0.058], ["Si", 0.1665, 0.1659, 0.0578], ["Si", 0.3323, 0.4986, 0.0578], ["Si", 0.4997, 0.8322, 0.0582], ["Si", 0.5004, 0.3333, 0.0578], ["Si", 0.6658, 0.6659, 0.0579], ["Si", 0.8324, 0.9994, 0.0578], ["Si", 0.6672, 0.1662, 0.0581], ["Si", 0.8325, 0.499, 0.0579], ["Si", 0.9997, 0.8329, 0.058], ["Si", 0.0005, 0.3334, 0.0577], ["C", 0.1667, 0.5, 0.0726], ["C", 0.3333, 0.8333, 0.0726], ["C", 0.1667, 1.0, 0.0726], ["C", 0.3333, 0.3333, 0.0726], ["C", 0.5, 0.6667, 0.0726], ["C", 0.5, 0.1667, 0.0726], ["C", 0.6667, 0.5, 0.0726], ["C", 0.8333, 0.8333, 0.0726], ["C", 0.6667, 1.0, 0.0726], ["C", 0.8333, 0.3333, 0.0726], ["C", 0.0, 0.6667, 0.0726], ["C", 0.0, 0.1667, 0.0726], ["Si", 0.1667, 0.5, 0.1163], ["Si", 0.3333, 0.8333, 0.1163], ["Si", 0.1667, 1.0, 0.1163], ["Si", 0.3333, 0.3333, 0.1163], ["Si", 0.5, 0.6667, 0.1163], ["Si", 0.5, 0.1667, 0.1163], ["Si", 0.6667, 0.5, 0.1163], ["Si", 0.8333, 0.8333, 0.1163], ["Si", 0.6667, 1.0, 0.1163], ["Si", 0.8333, 0.3333, 0.1163], ["Si", 0.0, 0.6667, 0.1163], ["Si", 0.0, 0.1667, 0.1163], ["C", 0.1667, 0.6667, 0.1309], ["C", 0.3333, 0.0, 0.1309], ["C", 0.1667, 0.1667, 0.1309], ["C", 0.3333, 0.5, 0.1309], ["C", 0.5, 0.8333, 0.1309], ["C", 0.5, 0.3333, 0.1309], ["C", 0.6667, 0.6667, 0.1309], ["C", 0.8333, 0.0, 0.1309], ["C", 0.6667, 0.1667, 0.1309], ["C", 0.8333, 0.5, 0.1309], ["C", 0.0, 0.8333, 0.1309], ["C", 0.0, 0.3333, 0.1309], ["Si", 0.1667, 0.6667, 0.1745], ["Si", 0.3333, 0.0, 0.1745], ["Si", 0.1667, 0.1667, 0.1745], ["Si", 0.3333, 0.5, 0.1745], ["Si", 0.5, 0.8333, 0.1745], ["Si", 0.5, 0.3333, 0.1745], ["Si", 0.6667, 0.6667, 0.1745], ["Si", 0.8333, 0.0, 0.1745], ["Si", 0.6667, 0.1667, 0.1745], ["Si", 0.8333, 0.5, 0.1745], ["Si", 0.0, 0.8333, 0.1745], ["Si", 0.0, 0.3333, 0.1745], ["C", 1.0, 0.5, 0.1889], ["C", 0.1667, 0.8333, 0.1889], ["C", 0.0, 0.0, 0.1889], ["C", 0.1667, 0.3333, 0.1889], ["C", 0.3333, 0.6667, 0.1889], ["C", 0.3333, 0.1667, 0.1889], ["C", 0.5, 0.5, 0.1889], ["C", 0.6667, 0.8333, 0.1889], ["C", 0.5, 1.0, 0.1889], ["C", 0.6667, 0.3333, 0.1889], ["C", 0.8333, 0.6667, 0.1889], ["C", 0.8333, 0.1667, 0.1889], ["Si", 1.0, 0.5, 0.2326], ["Si", 0.1667, 0.8333, 0.2326], ["Si", 0.0, 0.0, 0.2326], ["Si", 0.1667, 0.3333, 0.2326], ["Si", 0.3333, 0.6667, 0.2326], ["Si", 0.3333, 0.1667, 0.2326], ["Si", 0.5, 0.5, 0.2326], ["Si", 0.6667, 0.8333, 0.2326], ["Si", 0.5, 1.0, 0.2326], ["Si", 0.6667, 0.3333, 0.2326], ["Si", 0.8333, 0.6667, 0.2326], ["Si", 0.8333, 0.1667, 0.2326], ["C", 0.1667, 0.6667, 0.2472], ["C", 0.3333, 0.0, 0.2472], ["C", 0.1667, 0.1667, 0.2472], ["C", 0.3333, 0.5, 0.2472], ["C", 0.5, 0.8333, 0.2472], ["C", 0.5, 0.3333, 0.2472], ["C", 0.6667, 0.6667, 0.2472], ["C", 0.8333, 0.0, 0.2472], ["C", 0.6667, 0.1667, 0.2472], ["C", 0.8333, 0.5, 0.2472], ["C", 0.0, 0.8333, 0.2472], ["C", 0.0, 0.3333, 0.2472], ["H", 0.1667, 0.6667, 0.2719], ["H", 0.3333, 0.0, 0.2719], ["H", 0.1667, 0.1667, 0.2719], ["H", 0.3333, 0.5, 0.2719], ["H", 0.5, 0.8333, 0.2719], ["H", 0.5, 0.3333, 0.2719], ["H", 0.6667, 0.6667, 0.2719], ["H", 0.8333, 0.0, 0.2719], ["H", 0.6667, 0.1667, 0.2719], ["H", 0.8333, 0.5, 0.2719], ["H", 0.0, 0.8333, 0.2719], ["H", 0.0, 0.3333, 0.2719], ["O", 0.9314, 0.2653, 0.9031], ["Hf", 0.0133, 0.7067, 0.8214], ["O", 0.6523, 0.19, 0.903], ["O", 0.3424, 0.6558, 0.9625], ["Hf", 0.4731, 0.9833, 0.7632], ["O", 0.8378, 0.6656, 0.8442], ["Hf", 0.4261, 0.5387, 0.7087], ["Hf", 0.8363, 0.3454, 0.9308], ["O", 0.7344, 0.2816, 0.8432], ["O", 0.7782, 0.9403, 0.8409], ["O", 0.1768, 0.8111, 0.8531], ["Hf", 0.6846, 0.1807, 0.7004], ["O", 0.2861, 0.3791, 0.8427], ["O", 0.2932, 0.9661, 0.7816], ["O", 0.8499, 0.1785, 0.961], ["O", 0.8329, 0.6749, 0.6712], ["Hf", 0.5513, 0.2598, 0.8674], ["Hf", 0.4542, 0.5492, 0.8608], ["Hf", 0.8239, 0.0617, 0.7633], ["Hf", 0.7962, 0.1294, 0.8674], ["O", 0.6612, 0.04, 0.7336], ["O", 0.1619, 0.156, 0.9074], ["O", 0.3304, 0.9768, 0.904], ["O", 0.6451, 0.0305, 0.793], ["Hf", 0.4999, 0.6878, 0.9332], ["O", 0.2739, 0.2268, 0.7839], ["Hf", 0.5792, 0.8355, 0.8151], ["Hf", 0.9829, 0.6952, 0.9347], ["O", 0.9912, 0.8358, 0.9014], ["O", 0.9104, 0.0028, 0.7275], ["Be", 0.9427, 0.0396, 0.8289], ["O", 0.5577, 0.2173, 0.7802], ["O", 0.6176, 0.7117, 0.7213], ["Hf", 0.6921, 0.6566, 0.7622], ["Be", 0.3491, 0.5993, 0.768], ["O", 0.8869, 0.2685, 0.7815], ["O", 0.1628, 0.3268, 0.6714], ["O", 0.1609, 0.3063, 0.96], ["O", 0.9621, 0.5268, 0.7969], ["O", 0.8298, 0.6641, 0.9624], ["O", 0.0366, 0.271, 0.7351], ["O", 0.3472, 0.17, 0.9618], ["O", 0.9977, 0.0797, 0.7929], ["O", 0.4872, 0.158, 0.7259], ["Hf", 0.7537, 0.3357, 0.7993], ["O", 0.4832, 0.4925, 0.961], ["O", 0.326, 0.3223, 0.7211], ["O", 0.6328, 0.6913, 0.8918], ["O", 0.8572, 0.7137, 0.7304], ["O", 0.3066, 0.1574, 0.6694], ["Hf", 0.4645, 0.3189, 0.7558], ["O", 0.7266, 0.8487, 0.7783], ["O", 0.6916, 0.5007, 0.7934], ["O", 0.9874, 0.9969, 0.9623], ["O", 0.368, 0.4952, 0.9053], ["Hf", 0.8254, 0.8194, 0.8736], ["O", 0.0084, 0.5352, 0.6726], ["O", 0.8189, 0.3516, 0.7275], ["Hf", 0.1539, 0.2987, 0.8093], ["O", 0.9958, 0.0039, 0.6714], ["Hf", 0.3229, 0.0238, 0.6988], ["O", 0.6782, 0.8444, 0.6689], ["O", 0.6352, 0.4659, 0.7308], ["O", 0.8361, 0.9955, 0.8982], ["O", 0.3376, 0.6502, 0.672], ["O", 0.1523, 0.8179, 0.9618], ["Hf", 0.1825, 0.0103, 0.8778], ["O", 0.3613, 0.1224, 0.852], ["O", 0.1732, 0.0347, 0.7269], ["O", 0.0283, 0.9765, 0.8476], ["O", 0.1986, 0.4764, 0.7857], ["O", 0.6921, 0.3528, 0.6726], ["Hf", 0.1381, 0.006, 0.7729], ["O", 0.6614, 0.3053, 0.9608], ["O", 0.1898, 0.8375, 0.6713], ["O", 0.9894, 0.8137, 0.7887], ["O", 0.2666, 0.5716, 0.731], ["O", 0.6001, 0.6563, 0.8237], ["O", 0.8217, 0.1666, 0.6715], ["O", 0.4699, 0.2847, 0.9082], ["Hf", 0.8315, 0.5313, 0.7068], ["O", 0.656, 0.8205, 0.9619], ["O", 0.4281, 0.7707, 0.7791], ["O", 0.5012, 0.5062, 0.6702], ["Hf", 0.9762, 0.125, 0.931], ["O", 0.5018, 0.0359, 0.6713], ["Hf", 0.1125, 0.1814, 0.7053], ["Hf", 0.333, 0.3292, 0.9317], ["Hf", 0.0346, 0.4406, 0.7547], ["O", 0.5713, 0.9922, 0.8538], ["O", 0.9731, 0.2021, 0.84], ["Hf", 0.3808, 0.8555, 0.8712], ["O", 0.5743, 0.4423, 0.8521], ["O", 0.4045, 0.7049, 0.8459], ["O", 0.3336, 0.8641, 0.7239], ["O", 0.0328, 0.6046, 0.73], ["O", 0.4995, 0.9937, 0.9639], ["O", 0.9844, 0.5022, 0.9614], ["O", 0.8848, 0.52, 0.9077], ["Be", 0.6789, 0.5627, 0.8273], ["Hf", 0.4774, 0.1167, 0.9346], ["O", 0.4409, 0.7975, 0.9072], ["Hf", 0.8129, 0.8338, 0.6985], ["Hf", 0.202, 0.6805, 0.7008], ["O", 0.4626, 0.5296, 0.7619]]}, "definitions": "The barrier for holes is the channel's valence edge less the insulator's, and that for electrons is the insulator's conduction edge less the channel's. By our own rule, the glass's valence edge passes over one filled level for every 20 anions, which in oxides usually puts it 0.2 to 0.7 eV under the highest, and with nitrogen can put it further. Its conduction edge passes over up to as many empty levels that are spread over fewer than ten atoms.", "run_times": ["r²SCAN and HSE06 on the channel's crystal (8 atoms): 8 s on 16 vCPUs (Intel Xeon).", "melt, quench and vibrations of the glass with PET-MAD, 6 runs (104 atoms): 2,281 to 2,843 s each on 4 vCPUs (AMD EPYC).", "r²SCAN relaxation of the glass in the DFT code, 6 runs (104 atoms): 133 to 531 s each on 16 vCPUs (AMD EPYC).", "levels of the glass in the DFT code, once with HSE06 and twice with dielectric-dependent PBE0, 6 runs (104 atoms): 481 to 760 s each on 16 vCPUs (AMD EPYC).", "melt and quench of the insulator on the channel with PET-MAD, 10 runs (273 atoms): 1,075 to 2,692 s each on 16 vCPUs (AMD EPYC).", "r²SCAN relaxation of the stack in the DFT code, 10 runs (369 atoms): 225 to 650 s each on 16 vCPUs (AMD EPYC, Intel Xeon)."]}